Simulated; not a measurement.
{"formula": "Tl2PmYSe4", "space_group": "P2/m", "property": "band gap", "method": {"name": "HSE06, without phonons or spin–orbit coupling, but for the values that name the coupling", "program": "our DFT code", "known_error": "In our tests on six semiconductors with 4f electrons in the core, HSE06's gap was narrower than the measured one, mostly an edge of absorption, by 0.35 eV on average and by up to 0.6."}, "notes": ["Real 4f levels can lie within the gap, and absorb light below it.", "Coordinates of k are in the reciprocal axes of the conventional cell.", "The remaining notes are on the crystal's structure and ground state.", "Pm is calculated as trivalent, with its 4f electrons held in the core, so their moment and levels are left out. Its PAW file is pslibrary's, regenerated with an added f projector that was set by agreement with VASP.", "The ground state's values with spin–orbit coupling are our DFT code's without it, plus the changes that VASP finds in r²SCAN, since our DFT code can't add it with our PAW files that hold 4f electrons in the core."], "values": {"band_gap_eV": 1.65, "gap_type": "indirect", "valence_top_at": "zone-boundary point k = (0, 0, 0.5)", "conduction_bottom_at": "zone-boundary point k = (0.5, 0.5, −0.5)", "least_direct_gap_eV": 1.78, "least_direct_gap_at": "zone-boundary point k = (0, 0, 0.5)", "band_gap_with_spin_orbit_eV": 1.61, "least_direct_gap_with_spin_orbit_eV": 1.74}, "structure": {"cell": {"a": 7.265, "b": 4.193, "c": 8.055, "beta": 107.48}, "sites": [["Tl", "1a", 0, 0, 0], ["Tl", "1e", 0.5, 0.5, 0], ["Pm", "1f", 0, 0.5, 0.5], ["Y", "1g", 0.5, 0, 0.5], ["Se", "2m", 0.2425, 0, 0.7105], ["Se", "2n", 0.2696, 0.5, 0.2922]], "relaxed_in": "r²SCAN+rVV10", "starting_structure": "a calculated one from the Alexandria database"}, "ground_state": {"method": "r²SCAN+rVV10", "program": "our DFT code", "energy_above_hull_meV_per_atom": 3, "band_gap_eV": 1.34, "band_gap_with_spin_orbit_eV": 1.3, "magnetic_order_without_4f_moments": "none"}, "notes_on_the_results": {"notes": ["The gap with spin–orbit coupling is HSE06's, less the 0.04 eV that the coupling takes from the gap in VASP's r²SCAN on this structure. That is only an estimate. The least direct gap with it is estimated in the same way. The coupling can't be added in our DFT code, since our PAW files with 4f electrons in the core are only scalar-relativistic."]}, "run_times": {"this_property": ["Our DFT code, HSE06 single point with band energies (8 atoms, 72 k-points, bands at 5 k-points): 3.3 min on 16 vCPUs (Intel Xeon)."]}}